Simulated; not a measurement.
{"formula": "SrPd5Ga2", "space_group": "Immm", "property": "vacancy", "of": {"defect": "Sr vacancy", "charge": 0}, "method": {"name": "r²SCAN supercell, relaxed in a fixed cell", "program": "dft", "known_error": "In 25 pure metals the vacancy's energy was 0.3 eV from the measured one on average and up to 1.1 eV off; no alloy or metallic compound was checked, and of magnetic compounds only two oxides, whose O vacancies were 0.3 and 0.9 eV too high."}, "notes": ["It is in a supercell of 64 atoms that repeats every 10.7 Å.", "In the compound the chemical potential of Sr is at most its element's, and wherever it is lower, the vacancy costs less by as much."], "structure": {"cell": {"a": 3.986, "b": 7.079, "c": 10.135}, "sites": [["Sr", "2a", 0, 0, 0], ["Pd", "2d", 0.5, 0, 0.5], ["Pd", "8l", 0, 0.1943, 0.3535], ["Ga", "4j", 0.5, 0, 0.2617]], "relaxed_in": "r²SCAN", "starting_structure": "a calculated one from the Alexandria database"}, "values": {"formation_energy_with_its_atom_put_in_its_element_eV": 3.55, "the_same_with_no_atom_moved_eV": 3.68, "element_as": "fcc Sr (space group Fm-3m, ferromagnetic in r²SCAN, unlike the real metal; the moments lower that metal by about 8 meV per Sr atom)", "change_of_net_moment_muB": 0.0}, "ground_state": {"method": "r²SCAN", "program": "dft", "energy_above_hull_meV_per_atom": 23, "magnetic_order": "none"}, "notes_on_the_results": {"notes": ["Relaxing moves the nearest atoms: 14 Pd by 0.03 Å outwards on average; 4 Ga by 0.11 Å inwards.", "A learned potential (PET-OMat) gave DFT its first guess, and found no other low minimum by pushing the atoms around this vacancy."]}, "run_times": {"this_property": ["The learned potential PET-OMat, relaxations of a supercell with a vacancy (63 atoms, 1 defect position): 24 s on 16 vCPUs (Intel Xeon).", "r²SCAN relaxation in a fixed cell, 2 runs (16 k-points, 4 steps): 41 s (64 atoms) and 42 s (63 atoms) on 16 vCPUs.", "r²SCAN single point, 5 runs: from 25 s (63 atoms, 16 k-points) to 87 s (63 atoms, 128 k-points) on 16 vCPUs (AMD EPYC), summing to 4.4 min.", "r²SCAN single point (8 atoms, 128 k-points): 13 s on 4 vCPUs (AMD EPYC).", "Together these used 1.7 vCPU-hours.", "Its runs, timed or not, include those on the perfect crystal, but not any shared ones behind its element's energy."]}}